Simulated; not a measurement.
{"formula": "CaMg2Rh", "space_group": "Pnma", "property": "surface energy and work function", "of": {"face": "(0 1 1)", "termination": "CaMg, with Rh at 0.97 Å beneath it as cut"}, "method": {"name": "r²SCAN on a slab", "program": "dft", "known_error": "In our r²SCAN tests, work functions were 0.2 eV too low on average and up to 0.7 (37 faces of 16 crystals), and five elements' mean surface energies within 21% of measurement; compounds' are untested."}, "notes": ["The surface stress is rough: in our test on one face of a metal, it went from 0.8 to 1.9 N/m with the mesh and the thickness.", "The cut breaks 21.1 Ca–Mg (3.34 to 3.41 Å), 7.9 Mg–Mg (2.99 to 3.26 Å), 5.3 Ca–Rh (3.22 Å) and 5.3 Mg–Rh (2.74 Å) bonds per nm², for the two new faces together.", "The slab is bare and stoichiometric. A learned potential (PET-OMat) chose its cut and starting positions, from which r²SCAN relaxed it. A reconstruction may have been missed, and no other thickness was tried."], "structure": {"cell": {"a": 7.838, "b": 7.835, "c": 5.68}, "sites": [["Ca", "4c", 0.0343, 0.25, 0.0973], ["Mg", "8d", 0.1652, 0.0578, 0.6043], ["Rh", "4c", 0.3728, 0.25, 0.8809]], "relaxed_in": "r²SCAN", "starting_structure": "a calculated one from the Materials Cloud three-dimensional crystals database, as copied in the data set Massive Atomic Diversity", "slab": {"atoms": 48, "thickness_A": 13.8, "surface_cell": {"a": 7.84, "b": 9.68, "gamma": 90.0}}}, "values": {"surface_energy_J_per_m2": 0.81, "work_function_eV": 2.82, "tensile_surface_stress_averaged_over_directions_N_per_m": 0.6, "outer_atoms_move_out_from_slab_middle_A": {"Mg": -0.1, "Ca": -0.03}}, "ground_state": {"method": "r²SCAN", "program": "dft", "energy_above_hull_meV_per_atom": 0, "magnetic_order": "none"}, "run_times": {"this_property": ["The learned potential PET-OMat, first guess at the structure, which DFT may not use (16 atoms): 10 s on 4 vCPUs (AMD EPYC).", "The learned potential PET-OMat, screening and relaxations of candidate slabs, 3 runs (at most 112 atoms): from 64 s (1 face) to 4.1 min (13 faces) on 16 vCPUs (AMD EPYC), summing to 6.7 min.", "r²SCAN relaxation in a fixed cell, 4 runs (cell with vacuum): from 28 s (32 atoms, 35 k-points, 3 steps) to 69 s (32 atoms, 35 k-points, 4 steps) on 16 vCPUs (AMD EPYC), summing to 3.2 min.", "r²SCAN single point, 7 runs: from 20 s (16 atoms, 630 k-points) to 97 s (32 atoms, 70 k-points, cell with vacuum) on 16 vCPUs (AMD EPYC), summing to 5.6 min.", "Together these used 4.2 vCPU-hours.", "These runs were for 4 cuts of its faces together."]}}